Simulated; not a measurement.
{"formula": "Sr3NiGe2O8", "space_group": "P-3m1", "property": "refractive index and optical absorption", "method": {"name": "r²SCAN+U by independent particles, moved to HSE06's gap, without excitons, local fields, phonons or spin–orbit coupling", "program": "dft", "known_error": "We have no test on magnets, and in our tests on 54 other crystals with direct gaps over 1.2 eV, it missed the refractive index measured below the gap by 3% on average."}, "notes": ["In a magnet one shift for all transitions is crude, and those within an ion's own shell, which colour many such crystals, are missing.", "The onsets share the error of HSE06's gap. In our tests on 44 magnetic insulators of 3d metals, HSE06 missed the measured gap, mostly an edge of absorption, by 0.7 eV on average, and was usually too wide.", "The remaining notes are on the crystal's structure and ground state.", "In our tests on oxides of divalent Mn or Ni, the gap in r²SCAN with a U was mostly too narrow, by up to 1.8 eV.", "r²SCAN+U can choose the wrong magnetic order, or give one to a crystal that really has none."], "caution": "Some of these results are doubtful; see the notes after them.", "values": {"refractive_index_at_long_wavelengths": 1.82, "electronic_permittivity": 3.33, "refractive_index_at_589_nm": 1.85, "refractive_index_at_589_nm_by_polarisation": {"across c": 1.83, "along c": 1.89}, "birefringence_at_long_wavelengths": 0.057, "birefringence_at_589_nm": 0.058, "abbe_number": 45, "onset_of_direct_absorption_at_1_per_μm_eV": 5.36, "onset_above_band_gap_eV": 0.11, "onset_of_direct_absorption_at_10_per_μm_eV": 5.66, "direct_absorption_at_589_nm_per_μm": 0, "efficiency_of_an_ideal_solar_cell_0.5_μm_thick_by_direct_absorption_percent": 0.0}, "structure": {"cell": {"a": 5.554, "c": 7.055}, "sites": [["Sr", "1a", 0, 0, 0], ["Sr", "2d", "1/3", "2/3", 0.3551], ["Ni", "1b", 0, 0, 0.5], ["Ge", "2d", "1/3", "2/3", 0.7879], ["O", "2d", "1/3", "2/3", 0.0296], ["O", "6i", 0.1666, 0.8334, 0.6851]], "relaxed_in": "r²SCAN+U (U = 2.4 eV on Ni)", "starting_structure": "a calculated one from the Alexandria database"}, "ground_state": {"method": "r²SCAN+U", "program": "dft", "energy_above_hull_meV_per_atom": 44, "magnetic_order": "antiferromagnetic"}, "notes_on_the_results": {"notes": ["Every transition is moved up by 0.98 eV, which makes the least direct gap 5.26 eV, as in HSE06. That is also its band gap, to within 0.02 eV.", "The transition across r²SCAN+U's least direct gap is forbidden or nearly so: its Kane energy 2|p|²/m is under 0.01 eV. The first transition at that point whose mean Kane energy is 1 eV or more lies 2.26 eV higher.", "Some polarisation reaches 1 per μm at 5.28 eV, and at 5.55 eV all of them do, a spread of 0.27 eV. By axis, it is first reached at 5.30 eV across c and 5.54 eV along c. In between, the strongest absorption falls back to 1.6 per μm, at 5.36 eV.", "Up to 12 eV, the mean ε₂, smoothed by 0.1 eV, has a peak of 5.4 at 9.2 eV.", "The order of its spins splits polarisations that the given structure makes alike, so the spread of the onsets is unsure, and the birefringence may owe something to that order."]}, "run_times": {"this_property": ["HSE06 single point with band energies (28 atoms, 18 k-points, bands at 9 k-points, spin-polarised): 66 s on 16 vCPUs (AMD EPYC).", "r²SCAN+U single point with independent-particle optics (28 atoms, 144 k-points, 246 bands, k·p interpolation between the k-points, spin-polarised): 3.4 min on 16 vCPUs (AMD EPYC).", "r²SCAN+U single point with independent-particle optics (28 atoms, 144 k-points, 1 k-point for the optics, 88 empty bands, spin-polarised): 1.9 min on 16 vCPUs (AMD EPYC).", "Together these used 1.7 vCPU-hours."]}}